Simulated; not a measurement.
{"series": "F, at the dangling bond that H162 leaves in a stack of Si₃N₄ on the polar faces of Al₀.₂₅Ga₀.₇₅N, and in stacks of the same bonding, by the channel's share of Al", "what_changes": "the channel's share of Al", "about": "These values are gathered from the members' own records, and the series may have further members that aren't given here. A pair of members is compared in the methods that have both. The methods disagree on it if two put it in opposite orders, each by more than any stated margin, and it's otherwise too close to tell if one is within that margin. Signs are counted likewise. A percentage is null where the mean size is within the margin. Agreement between methods doesn't show that they're right.", "quantities": [{"quantity": "the binding energy against the free atoms or radicals, in eV, with the Fermi level at mid-gap in the material that each member names", "methods_and_checks": [{"for": ["0%: a dangling bond on N, backed by three Ga, with GaN"], "about": "Plane-wave PAW DFT, with waves that fade out about a cutoff of 510 eV and end at 561, the one k-point (¼, ¼, ¼) and 0.01 eV of Gaussian smearing. The meta-GGA r²SCAN and the screened hybrid HSE06 each relaxed all the atoms, at a fixed lattice. The learned potential PET-MAD proposed the forms. Each defect is in its lowest held charge, and a group such as OH is whole unless a note says otherwise. A layer's band edges are calculated apart, in the same functional on a k-mesh, and lined up by the potential at its inner atoms. They are the bulk material's, and lack a thin layer's confinement, though a monolayer's are those of the lone sheet. A crystal's have r²SCAN's shift from spin–orbit coupling, which nothing else has, and a glass's lie in the tails of its bands. Against 10 measured activation energies of H₂'s reaction with dangling bonds and of the H's loss, with zero-point terms, HSE06 was 0.35 eV off on average (16% of their size). That missed our marks, but beat predicting no change between like cases. The others' mean misses were: HISS 0.36 eV (17%), r²SCAN 0.39 eV (18%). At the Si and Ge of a channel, its barriers counted from H₂ in the gas were on average 0.33 eV too low (21%), and its energies to free an H atom 0.48 eV too high (18%). Some of the measured barriers count from H₂ dissolved in the oxide, which could move that first error by 0.1 eV (6%) either way. Those are all in Si, SiGe, SiC or SiO₂, and no other material's, passivant's or step's energy was checked. r²SCAN's anharmonic X–H stretches were on average 2.6% from 12 measured ones, some of them on free surfaces. That failed our check, as it did no better between like cases than predicting no change. Against 10 measured levels of dangling bonds at Si and SiC under SiO₂, HSE06 was 0.58 eV off on average (28% of the gap). That failed our check, as it did no better between like cases than predicting no change. On Si its +1/0 levels were on average 0.31 eV too low (28%), and its 0/−1 levels 0.13 eV too high (12%). On SiC those of a C adatom over a second-layer C, which may not be the measured centre, were 2.01 eV too high (62%). On the hollow site, which was tried afterwards, its +1/0 level was 0.43 eV too low (13%), and its 0/−1 level 0.92 eV too high (28%). Against 46 measured levels of main-group defects in bulk crystals, placed in the middle of such stacks' channels, HSE06 gave a value for 43, and was 0.13 eV off on average (7% of the gap). That missed our marks, but beat predicting no change between like cases. Against 24 measured levels of transition metals placed likewise, HSE06 was 0.18 eV off on average (13% of the gap). That passed our check. Against 9 measured levels in insulators, which are less surely assigned, HSE06 gave a value for 7, and was 0.54 eV off on average (8% of the insulator's calculated gap), mostly too low. That missed our marks, but beat predicting no change between like cases. Against 36 measured valence offsets at insulators, HSE06 was 0.73 eV off on average (36% of their size), mostly too low. That missed our marks, but beat predicting no change between like cases. HSE06's isotropic hyperfine couplings were a median of 22% from 9 measured ones. That missed our marks, but beat predicting no change between like cases. For Si₃N₄ on the polar faces of GaN, the HSE06 barrier for holes from amorphous Si₃N₄ into GaN, at its (0001) face, is 0.10 eV (23%) over the median of 4 laboratories' measurements, which span 1.6 eV. For Si₃N₄ on the polar faces of GaN, the HSE06 barrier for holes from GaN into amorphous Si₃N₄, at its (000-1) face, is 0.51 eV (11% of the latter layer's calculated gap) under the median of 2 laboratories' measurements. At the nitride's K centre (a dangling bond on Si with three N behind it), HSE06 had the neutral's spin on that Si, as measured, at 6 of 6 sites, and the measured negative U at 2 of 6 sites (with no value at 1). The mean of its two levels was 1.22 eV too low (27% of the gap). This is no independent check. "}, {"for": ["25%: a dangling bond on N, backed by two Al and one Ga, with Al₀.₂₅Ga₀.₇₅N"], "about": "Plane-wave PAW DFT, with waves that fade out about a cutoff of 510 eV and end at 561, the one k-point (¼, ¼, ¼) and 0.01 eV of Gaussian smearing. The meta-GGA r²SCAN and the screened hybrid HSE06 each relaxed all the atoms, at a fixed lattice. The learned potential PET-MAD proposed the forms. Each defect is in its lowest held charge, and a group such as OH is whole unless a note says otherwise. A layer's band edges are calculated apart, in the same functional on a k-mesh, and lined up by the potential at its inner atoms. They are the bulk material's, and lack a thin layer's confinement, though a monolayer's are those of the lone sheet. A crystal's have r²SCAN's shift from spin–orbit coupling, which nothing else has, and a glass's lie in the tails of its bands. Against 10 measured activation energies of H₂'s reaction with dangling bonds and of the H's loss, with zero-point terms, HSE06 was 0.35 eV off on average (16% of their size). That missed our marks, but beat predicting no change between like cases. The others' mean misses were: HISS 0.36 eV (17%), r²SCAN 0.39 eV (18%). At the Si and Ge of a channel, its barriers counted from H₂ in the gas were on average 0.33 eV too low (21%), and its energies to free an H atom 0.48 eV too high (18%). Some of the measured barriers count from H₂ dissolved in the oxide, which could move that first error by 0.1 eV (6%) either way. Those are all in Si, SiGe, SiC or SiO₂, and no other material's, passivant's or step's energy was checked. r²SCAN's anharmonic X–H stretches were on average 2.6% from 12 measured ones, some of them on free surfaces. That failed our check, as it did no better between like cases than predicting no change. Against 10 measured levels of dangling bonds at Si and SiC under SiO₂, HSE06 was 0.58 eV off on average (28% of the gap). That failed our check, as it did no better between like cases than predicting no change. On Si its +1/0 levels were on average 0.31 eV too low (28%), and its 0/−1 levels 0.13 eV too high (12%). On SiC those of a C adatom over a second-layer C, which may not be the measured centre, were 2.01 eV too high (62%). On the hollow site, which was tried afterwards, its +1/0 level was 0.43 eV too low (13%), and its 0/−1 level 0.92 eV too high (28%). Against 46 measured levels of main-group defects in bulk crystals, placed in the middle of such stacks' channels, HSE06 gave a value for 43, and was 0.13 eV off on average (7% of the gap). That missed our marks, but beat predicting no change between like cases. Against 24 measured levels of transition metals placed likewise, HSE06 was 0.18 eV off on average (13% of the gap). That passed our check. Against 9 measured levels in insulators, which are less surely assigned, HSE06 gave a value for 7, and was 0.54 eV off on average (8% of the insulator's calculated gap), mostly too low. That missed our marks, but beat predicting no change between like cases. Against 36 measured valence offsets at insulators, HSE06 was 0.73 eV off on average (36% of their size), mostly too low. That missed our marks, but beat predicting no change between like cases. HSE06's isotropic hyperfine couplings were a median of 22% from 9 measured ones. That missed our marks, but beat predicting no change between like cases. For Si₃N₄ on the polar faces of Al₀.₂₅Ga₀.₇₅N, the HSE06 barrier for holes from Al₀.₂₅Ga₀.₇₅N into amorphous Si₃N₄, at its (0001) face, is 0.83 eV (19% of the latter layer's calculated gap) under one laboratory's measurement. For Si₃N₄ on the polar faces of Al₀.₂₅Ga₀.₇₅N, the HSE06 barrier for electrons from Al₀.₂₅Ga₀.₇₅N into amorphous Si₃N₄, at its (0001) face, is 0.70 eV (94%) over one laboratory's measurement. At the nitride's K centre (a dangling bond on Si with three N behind it), HSE06 had the neutral's spin on that Si, as measured, at 6 of 6 sites, and the measured negative U at 2 of 6 sites (with no value at 1). The mean of its two levels was 1.22 eV too low (27% of the gap). This is no independent check. "}], "members": [{"member": "0%: a dangling bond on N, backed by three Ga, with GaN", "note": "At mid-gap HSE06 has the charge −1 when bare, and −2 with the passivant. The stack was built round an H atom at this site, so a larger passivant may have less room than one that was there as the insulator grew. In HSE06's charge −1 the passivant has left the defect's own atoms, and bonds to Si216. In HSE06's charge −2 the passivant has left the defect's own atoms, and bonds to Si216. With the passivant: In HSE06's charge −1 and −2 every held start rebonded, so that the defect left the site at which it was made, or spread into the glass. A level to a charge that stayed includes that rearrangement, which needn't be undone when the carrier returns. With the passivant: In r²SCAN charge 0 lies 0.47 eV lower, by its relaxation alone, once the defect has moved to a site nearby, which isn't counted here.", "HSE06": 3.01, "HISS": 3.16, "r²SCAN": 3.4}, {"member": "25%: a dangling bond on N, backed by two Al and one Ga, with Al₀.₂₅Ga₀.₇₅N", "note": "At mid-gap HSE06 has the charge −1 when bare, and −1 with the passivant. The stack was built round an H atom at this site, so a larger passivant may have less room than one that was there as the insulator grew. In HSE06's charge −1 the passivant has left the defect's own atoms, and bonds to Al22. In HSE06's charge −2 the passivant has left the defect's own atoms, and bonds to Al22 and Si216. With the passivant: In HSE06's charge −1 and −2 every held start rebonded, so that the defect left the site at which it was made, or spread into the glass. A level to a charge that stayed includes that rearrangement, which needn't be undone when the carrier returns. With the passivant: In r²SCAN charge 0 lies 0.54 eV lower, by its relaxation alone, once the defect has moved to a site nearby, which isn't counted here.", "HSE06": 2.74, "HISS": 2.88, "r²SCAN": 3.19}], "agreement": {"margin": 0.05, "all methods": {"on_each_member's_sign": {"agree": 2, "disagree": 0}, "on_each_pair's_order": {"agree": 1, "disagree": 0}}, "HISS against HSE06": {"on_each_member's_sign": {"agree": 2, "disagree": 0}, "on_each_pair's_order": {"agree": 1, "disagree": 0}, "mean_difference": 0.145, "mean_absolute_difference_as_percent_of_the_mean_size": 5.0, "mean_absolute_difference_in_changes_between_members_as_percent_of_their_mean_size": 3.7}, "r²SCAN against HSE06": {"on_each_member's_sign": {"agree": 2, "disagree": 0}, "on_each_pair's_order": {"agree": 1, "disagree": 0}, "mean_difference": 0.42, "mean_absolute_difference_as_percent_of_the_mean_size": 14.6, "mean_absolute_difference_in_changes_between_members_as_percent_of_their_mean_size": 22.2}}}, {"quantity": "the energy that passivation takes up, in eV, with atoms exchanged with their elements and the Fermi level at mid-gap in the material that each member names", "methods_and_checks": [{"for": ["0%: a dangling bond on N, backed by three Ga, with GaN"], "about": "Plane-wave PAW DFT, with waves that fade out about a cutoff of 510 eV and end at 561, the one k-point (¼, ¼, ¼) and 0.01 eV of Gaussian smearing. The meta-GGA r²SCAN and the screened hybrid HSE06 each relaxed all the atoms, at a fixed lattice. The learned potential PET-MAD proposed the forms. Each defect is in its lowest held charge, and a group such as OH is whole unless a note says otherwise. A layer's band edges are calculated apart, in the same functional on a k-mesh, and lined up by the potential at its inner atoms. They are the bulk material's, and lack a thin layer's confinement, though a monolayer's are those of the lone sheet. A crystal's have r²SCAN's shift from spin–orbit coupling, which nothing else has, and a glass's lie in the tails of its bands. Against 10 measured activation energies of H₂'s reaction with dangling bonds and of the H's loss, with zero-point terms, HSE06 was 0.35 eV off on average (16% of their size). That missed our marks, but beat predicting no change between like cases. The others' mean misses were: HISS 0.36 eV (17%), r²SCAN 0.39 eV (18%). At the Si and Ge of a channel, its barriers counted from H₂ in the gas were on average 0.33 eV too low (21%), and its energies to free an H atom 0.48 eV too high (18%). Some of the measured barriers count from H₂ dissolved in the oxide, which could move that first error by 0.1 eV (6%) either way. Those are all in Si, SiGe, SiC or SiO₂, and no other material's, passivant's or step's energy was checked. r²SCAN's anharmonic X–H stretches were on average 2.6% from 12 measured ones, some of them on free surfaces. That failed our check, as it did no better between like cases than predicting no change. Against 10 measured levels of dangling bonds at Si and SiC under SiO₂, HSE06 was 0.58 eV off on average (28% of the gap). That failed our check, as it did no better between like cases than predicting no change. On Si its +1/0 levels were on average 0.31 eV too low (28%), and its 0/−1 levels 0.13 eV too high (12%). On SiC those of a C adatom over a second-layer C, which may not be the measured centre, were 2.01 eV too high (62%). On the hollow site, which was tried afterwards, its +1/0 level was 0.43 eV too low (13%), and its 0/−1 level 0.92 eV too high (28%). Against 46 measured levels of main-group defects in bulk crystals, placed in the middle of such stacks' channels, HSE06 gave a value for 43, and was 0.13 eV off on average (7% of the gap). That missed our marks, but beat predicting no change between like cases. Against 24 measured levels of transition metals placed likewise, HSE06 was 0.18 eV off on average (13% of the gap). That passed our check. Against 9 measured levels in insulators, which are less surely assigned, HSE06 gave a value for 7, and was 0.54 eV off on average (8% of the insulator's calculated gap), mostly too low. That missed our marks, but beat predicting no change between like cases. Against 36 measured valence offsets at insulators, HSE06 was 0.73 eV off on average (36% of their size), mostly too low. That missed our marks, but beat predicting no change between like cases. HSE06's isotropic hyperfine couplings were a median of 22% from 9 measured ones. That missed our marks, but beat predicting no change between like cases. For Si₃N₄ on the polar faces of GaN, the HSE06 barrier for holes from amorphous Si₃N₄ into GaN, at its (0001) face, is 0.10 eV (23%) over the median of 4 laboratories' measurements, which span 1.6 eV. For Si₃N₄ on the polar faces of GaN, the HSE06 barrier for holes from GaN into amorphous Si₃N₄, at its (000-1) face, is 0.51 eV (11% of the latter layer's calculated gap) under the median of 2 laboratories' measurements. At the nitride's K centre (a dangling bond on Si with three N behind it), HSE06 had the neutral's spin on that Si, as measured, at 6 of 6 sites, and the measured negative U at 2 of 6 sites (with no value at 1). The mean of its two levels was 1.22 eV too low (27% of the gap). This is no independent check. "}, {"for": ["25%: a dangling bond on N, backed by two Al and one Ga, with Al₀.₂₅Ga₀.₇₅N"], "about": "Plane-wave PAW DFT, with waves that fade out about a cutoff of 510 eV and end at 561, the one k-point (¼, ¼, ¼) and 0.01 eV of Gaussian smearing. The meta-GGA r²SCAN and the screened hybrid HSE06 each relaxed all the atoms, at a fixed lattice. The learned potential PET-MAD proposed the forms. Each defect is in its lowest held charge, and a group such as OH is whole unless a note says otherwise. A layer's band edges are calculated apart, in the same functional on a k-mesh, and lined up by the potential at its inner atoms. They are the bulk material's, and lack a thin layer's confinement, though a monolayer's are those of the lone sheet. A crystal's have r²SCAN's shift from spin–orbit coupling, which nothing else has, and a glass's lie in the tails of its bands. Against 10 measured activation energies of H₂'s reaction with dangling bonds and of the H's loss, with zero-point terms, HSE06 was 0.35 eV off on average (16% of their size). That missed our marks, but beat predicting no change between like cases. The others' mean misses were: HISS 0.36 eV (17%), r²SCAN 0.39 eV (18%). At the Si and Ge of a channel, its barriers counted from H₂ in the gas were on average 0.33 eV too low (21%), and its energies to free an H atom 0.48 eV too high (18%). Some of the measured barriers count from H₂ dissolved in the oxide, which could move that first error by 0.1 eV (6%) either way. Those are all in Si, SiGe, SiC or SiO₂, and no other material's, passivant's or step's energy was checked. r²SCAN's anharmonic X–H stretches were on average 2.6% from 12 measured ones, some of them on free surfaces. That failed our check, as it did no better between like cases than predicting no change. Against 10 measured levels of dangling bonds at Si and SiC under SiO₂, HSE06 was 0.58 eV off on average (28% of the gap). That failed our check, as it did no better between like cases than predicting no change. On Si its +1/0 levels were on average 0.31 eV too low (28%), and its 0/−1 levels 0.13 eV too high (12%). On SiC those of a C adatom over a second-layer C, which may not be the measured centre, were 2.01 eV too high (62%). On the hollow site, which was tried afterwards, its +1/0 level was 0.43 eV too low (13%), and its 0/−1 level 0.92 eV too high (28%). Against 46 measured levels of main-group defects in bulk crystals, placed in the middle of such stacks' channels, HSE06 gave a value for 43, and was 0.13 eV off on average (7% of the gap). That missed our marks, but beat predicting no change between like cases. Against 24 measured levels of transition metals placed likewise, HSE06 was 0.18 eV off on average (13% of the gap). That passed our check. Against 9 measured levels in insulators, which are less surely assigned, HSE06 gave a value for 7, and was 0.54 eV off on average (8% of the insulator's calculated gap), mostly too low. That missed our marks, but beat predicting no change between like cases. Against 36 measured valence offsets at insulators, HSE06 was 0.73 eV off on average (36% of their size), mostly too low. That missed our marks, but beat predicting no change between like cases. HSE06's isotropic hyperfine couplings were a median of 22% from 9 measured ones. That missed our marks, but beat predicting no change between like cases. For Si₃N₄ on the polar faces of Al₀.₂₅Ga₀.₇₅N, the HSE06 barrier for holes from Al₀.₂₅Ga₀.₇₅N into amorphous Si₃N₄, at its (0001) face, is 0.83 eV (19% of the latter layer's calculated gap) under one laboratory's measurement. For Si₃N₄ on the polar faces of Al₀.₂₅Ga₀.₇₅N, the HSE06 barrier for electrons from Al₀.₂₅Ga₀.₇₅N into amorphous Si₃N₄, at its (0001) face, is 0.70 eV (94%) over one laboratory's measurement. At the nitride's K centre (a dangling bond on Si with three N behind it), HSE06 had the neutral's spin on that Si, as measured, at 6 of 6 sites, and the measured negative U at 2 of 6 sites (with no value at 1). The mean of its two levels was 1.22 eV too low (27% of the gap). This is no independent check. "}], "members": [{"member": "0%: a dangling bond on N, backed by three Ga, with GaN", "note": "At mid-gap HSE06 has the charge −1 when bare, and −2 with the passivant. The stack was built round an H atom at this site, so a larger passivant may have less room than one that was there as the insulator grew. In HSE06's charge −1 the passivant has left the defect's own atoms, and bonds to Si216. In HSE06's charge −2 the passivant has left the defect's own atoms, and bonds to Si216. With the passivant: In HSE06's charge −1 and −2 every held start rebonded, so that the defect left the site at which it was made, or spread into the glass. A level to a charge that stayed includes that rearrangement, which needn't be undone when the carrier returns. With the passivant: In r²SCAN charge 0 lies 0.47 eV lower, by its relaxation alone, once the defect has moved to a site nearby, which isn't counted here.", "HSE06": -2.24, "HISS": -2.51, "r²SCAN": -2.54}, {"member": "25%: a dangling bond on N, backed by two Al and one Ga, with Al₀.₂₅Ga₀.₇₅N", "note": "At mid-gap HSE06 has the charge −1 when bare, and −1 with the passivant. The stack was built round an H atom at this site, so a larger passivant may have less room than one that was there as the insulator grew. In HSE06's charge −1 the passivant has left the defect's own atoms, and bonds to Al22. In HSE06's charge −2 the passivant has left the defect's own atoms, and bonds to Al22 and Si216. With the passivant: In HSE06's charge −1 and −2 every held start rebonded, so that the defect left the site at which it was made, or spread into the glass. A level to a charge that stayed includes that rearrangement, which needn't be undone when the carrier returns. With the passivant: In r²SCAN charge 0 lies 0.54 eV lower, by its relaxation alone, once the defect has moved to a site nearby, which isn't counted here.", "HSE06": -1.96, "HISS": -2.23, "r²SCAN": -2.33}], "agreement": {"margin": 0.05, "all methods": {"on_each_member's_sign": {"agree": 2, "disagree": 0}, "on_each_pair's_order": {"agree": 1, "disagree": 0}}, "HISS against HSE06": {"on_each_member's_sign": {"agree": 2, "disagree": 0}, "on_each_pair's_order": {"agree": 1, "disagree": 0}, "mean_difference": -0.27, "mean_absolute_difference_as_percent_of_the_mean_size": 12.9, "mean_absolute_difference_in_changes_between_members_as_percent_of_their_mean_size": 0.0}, "r²SCAN against HSE06": {"on_each_member's_sign": {"agree": 2, "disagree": 0}, "on_each_pair's_order": {"agree": 1, "disagree": 0}, "mean_difference": -0.335, "mean_absolute_difference_as_percent_of_the_mean_size": 16.0, "mean_absolute_difference_in_changes_between_members_as_percent_of_their_mean_size": 25.0}}}, {"quantity": "the level 0/−1 with the passivant, in eV over the valence edge of the material that each member names", "methods_and_checks": [{"for": ["0%: a dangling bond on N, backed by three Ga, with GaN"], "about": "Plane-wave PAW DFT, with waves that fade out about a cutoff of 510 eV and end at 561, the one k-point (¼, ¼, ¼) and 0.01 eV of Gaussian smearing. The meta-GGA r²SCAN and the screened hybrid HSE06 each relaxed all the atoms, at a fixed lattice. The learned potential PET-MAD proposed the forms. Each defect is in its lowest held charge, and a group such as OH is whole unless a note says otherwise. A layer's band edges are calculated apart, in the same functional on a k-mesh, and lined up by the potential at its inner atoms. They are the bulk material's, and lack a thin layer's confinement, though a monolayer's are those of the lone sheet. A crystal's have r²SCAN's shift from spin–orbit coupling, which nothing else has, and a glass's lie in the tails of its bands. Against 10 measured activation energies of H₂'s reaction with dangling bonds and of the H's loss, with zero-point terms, HSE06 was 0.35 eV off on average (16% of their size). That missed our marks, but beat predicting no change between like cases. The others' mean misses were: HISS 0.36 eV (17%), r²SCAN 0.39 eV (18%). At the Si and Ge of a channel, its barriers counted from H₂ in the gas were on average 0.33 eV too low (21%), and its energies to free an H atom 0.48 eV too high (18%). Some of the measured barriers count from H₂ dissolved in the oxide, which could move that first error by 0.1 eV (6%) either way. Those are all in Si, SiGe, SiC or SiO₂, and no other material's, passivant's or step's energy was checked. r²SCAN's anharmonic X–H stretches were on average 2.6% from 12 measured ones, some of them on free surfaces. That failed our check, as it did no better between like cases than predicting no change. Against 10 measured levels of dangling bonds at Si and SiC under SiO₂, HSE06 was 0.58 eV off on average (28% of the gap). That failed our check, as it did no better between like cases than predicting no change. On Si its +1/0 levels were on average 0.31 eV too low (28%), and its 0/−1 levels 0.13 eV too high (12%). On SiC those of a C adatom over a second-layer C, which may not be the measured centre, were 2.01 eV too high (62%). On the hollow site, which was tried afterwards, its +1/0 level was 0.43 eV too low (13%), and its 0/−1 level 0.92 eV too high (28%). Against 46 measured levels of main-group defects in bulk crystals, placed in the middle of such stacks' channels, HSE06 gave a value for 43, and was 0.13 eV off on average (7% of the gap). That missed our marks, but beat predicting no change between like cases. Against 24 measured levels of transition metals placed likewise, HSE06 was 0.18 eV off on average (13% of the gap). That passed our check. Against 9 measured levels in insulators, which are less surely assigned, HSE06 gave a value for 7, and was 0.54 eV off on average (8% of the insulator's calculated gap), mostly too low. That missed our marks, but beat predicting no change between like cases. Against 36 measured valence offsets at insulators, HSE06 was 0.73 eV off on average (36% of their size), mostly too low. That missed our marks, but beat predicting no change between like cases. HSE06's isotropic hyperfine couplings were a median of 22% from 9 measured ones. That missed our marks, but beat predicting no change between like cases. For Si₃N₄ on the polar faces of GaN, the HSE06 barrier for holes from amorphous Si₃N₄ into GaN, at its (0001) face, is 0.10 eV (23%) over the median of 4 laboratories' measurements, which span 1.6 eV. For Si₃N₄ on the polar faces of GaN, the HSE06 barrier for holes from GaN into amorphous Si₃N₄, at its (000-1) face, is 0.51 eV (11% of the latter layer's calculated gap) under the median of 2 laboratories' measurements. At the nitride's K centre (a dangling bond on Si with three N behind it), HSE06 had the neutral's spin on that Si, as measured, at 6 of 6 sites, and the measured negative U at 2 of 6 sites (with no value at 1). The mean of its two levels was 1.22 eV too low (27% of the gap). This is no independent check. "}, {"for": ["25%: a dangling bond on N, backed by two Al and one Ga, with Al₀.₂₅Ga₀.₇₅N"], "about": "Plane-wave PAW DFT, with waves that fade out about a cutoff of 510 eV and end at 561, the one k-point (¼, ¼, ¼) and 0.01 eV of Gaussian smearing. The meta-GGA r²SCAN and the screened hybrid HSE06 each relaxed all the atoms, at a fixed lattice. The learned potential PET-MAD proposed the forms. Each defect is in its lowest held charge, and a group such as OH is whole unless a note says otherwise. A layer's band edges are calculated apart, in the same functional on a k-mesh, and lined up by the potential at its inner atoms. They are the bulk material's, and lack a thin layer's confinement, though a monolayer's are those of the lone sheet. A crystal's have r²SCAN's shift from spin–orbit coupling, which nothing else has, and a glass's lie in the tails of its bands. Against 10 measured activation energies of H₂'s reaction with dangling bonds and of the H's loss, with zero-point terms, HSE06 was 0.35 eV off on average (16% of their size). That missed our marks, but beat predicting no change between like cases. The others' mean misses were: HISS 0.36 eV (17%), r²SCAN 0.39 eV (18%). At the Si and Ge of a channel, its barriers counted from H₂ in the gas were on average 0.33 eV too low (21%), and its energies to free an H atom 0.48 eV too high (18%). Some of the measured barriers count from H₂ dissolved in the oxide, which could move that first error by 0.1 eV (6%) either way. Those are all in Si, SiGe, SiC or SiO₂, and no other material's, passivant's or step's energy was checked. r²SCAN's anharmonic X–H stretches were on average 2.6% from 12 measured ones, some of them on free surfaces. That failed our check, as it did no better between like cases than predicting no change. Against 10 measured levels of dangling bonds at Si and SiC under SiO₂, HSE06 was 0.58 eV off on average (28% of the gap). That failed our check, as it did no better between like cases than predicting no change. On Si its +1/0 levels were on average 0.31 eV too low (28%), and its 0/−1 levels 0.13 eV too high (12%). On SiC those of a C adatom over a second-layer C, which may not be the measured centre, were 2.01 eV too high (62%). On the hollow site, which was tried afterwards, its +1/0 level was 0.43 eV too low (13%), and its 0/−1 level 0.92 eV too high (28%). Against 46 measured levels of main-group defects in bulk crystals, placed in the middle of such stacks' channels, HSE06 gave a value for 43, and was 0.13 eV off on average (7% of the gap). That missed our marks, but beat predicting no change between like cases. Against 24 measured levels of transition metals placed likewise, HSE06 was 0.18 eV off on average (13% of the gap). That passed our check. Against 9 measured levels in insulators, which are less surely assigned, HSE06 gave a value for 7, and was 0.54 eV off on average (8% of the insulator's calculated gap), mostly too low. That missed our marks, but beat predicting no change between like cases. Against 36 measured valence offsets at insulators, HSE06 was 0.73 eV off on average (36% of their size), mostly too low. That missed our marks, but beat predicting no change between like cases. HSE06's isotropic hyperfine couplings were a median of 22% from 9 measured ones. That missed our marks, but beat predicting no change between like cases. For Si₃N₄ on the polar faces of Al₀.₂₅Ga₀.₇₅N, the HSE06 barrier for holes from Al₀.₂₅Ga₀.₇₅N into amorphous Si₃N₄, at its (0001) face, is 0.83 eV (19% of the latter layer's calculated gap) under one laboratory's measurement. For Si₃N₄ on the polar faces of Al₀.₂₅Ga₀.₇₅N, the HSE06 barrier for electrons from Al₀.₂₅Ga₀.₇₅N into amorphous Si₃N₄, at its (0001) face, is 0.70 eV (94%) over one laboratory's measurement. At the nitride's K centre (a dangling bond on Si with three N behind it), HSE06 had the neutral's spin on that Si, as measured, at 6 of 6 sites, and the measured negative U at 2 of 6 sites (with no value at 1). The mean of its two levels was 1.22 eV too low (27% of the gap). This is no independent check. "}], "members": [{"member": "0%: a dangling bond on N, backed by three Ga, with GaN", "note": "The stack was built round an H atom at this site, so a larger passivant may have less room than one that was there as the insulator grew. In HSE06's charge −1 the passivant has left the defect's own atoms, and bonds to Si216. In HSE06's charge −2 the passivant has left the defect's own atoms, and bonds to Si216. With the passivant: In HSE06's charge −1 and −2 every held start rebonded, so that the defect left the site at which it was made, or spread into the glass. A level to a charge that stayed includes that rearrangement, which needn't be undone when the carrier returns. With the passivant: In r²SCAN charge 0 lies 0.47 eV lower, by its relaxation alone, once the defect has moved to a site nearby, which isn't counted here.", "HSE06": 1.04, "HISS": 1.24, "TASK": 0.43, "r²SCAN": 0.31}, {"member": "25%: a dangling bond on N, backed by two Al and one Ga, with Al₀.₂₅Ga₀.₇₅N", "note": "The stack was built round an H atom at this site, so a larger passivant may have less room than one that was there as the insulator grew. In HSE06's charge −1 the passivant has left the defect's own atoms, and bonds to Al22. In HSE06's charge −2 the passivant has left the defect's own atoms, and bonds to Al22 and Si216. With the passivant: In HSE06's charge −1 and −2 every held start rebonded, so that the defect left the site at which it was made, or spread into the glass. A level to a charge that stayed includes that rearrangement, which needn't be undone when the carrier returns. With the passivant: In r²SCAN charge 0 lies 0.54 eV lower, by its relaxation alone, once the defect has moved to a site nearby, which isn't counted here.", "HSE06": 1.4, "HISS": 1.65, "TASK": 0.52, "r²SCAN": 0.54}], "agreement": {"margin": 0.05, "HISS against HSE06": {"on_each_member's_sign": {"agree": 2, "disagree": 0}, "on_each_pair's_order": {"agree": 1, "disagree": 0}, "mean_difference": 0.225, "mean_absolute_difference_as_percent_of_the_mean_size": 18.4, "mean_absolute_difference_in_changes_between_members_as_percent_of_their_mean_size": 13.9}, "TASK against HSE06": {"on_each_member's_sign": {"agree": 2, "disagree": 0}, "on_each_pair's_order": {"agree": 1, "disagree": 0}, "mean_difference": -0.745, "mean_absolute_difference_as_percent_of_the_mean_size": 61.1, "mean_absolute_difference_in_changes_between_members_as_percent_of_their_mean_size": 75.0}, "r²SCAN against HSE06": {"on_each_member's_sign": {"agree": 2, "disagree": 0}, "on_each_pair's_order": {"agree": 1, "disagree": 0}, "mean_difference": -0.795, "mean_absolute_difference_as_percent_of_the_mean_size": 65.2, "mean_absolute_difference_in_changes_between_members_as_percent_of_their_mean_size": 36.1}}}, {"quantity": "the level −1/−2 with the passivant, in eV over the valence edge of the material that each member names", "methods_and_checks": [{"for": ["0%: a dangling bond on N, backed by three Ga, with GaN"], "about": "Plane-wave PAW DFT, with waves that fade out about a cutoff of 510 eV and end at 561, the one k-point (¼, ¼, ¼) and 0.01 eV of Gaussian smearing. The meta-GGA r²SCAN and the screened hybrid HSE06 each relaxed all the atoms, at a fixed lattice. The learned potential PET-MAD proposed the forms. Each defect is in its lowest held charge, and a group such as OH is whole unless a note says otherwise. A layer's band edges are calculated apart, in the same functional on a k-mesh, and lined up by the potential at its inner atoms. They are the bulk material's, and lack a thin layer's confinement, though a monolayer's are those of the lone sheet. A crystal's have r²SCAN's shift from spin–orbit coupling, which nothing else has, and a glass's lie in the tails of its bands. Against 10 measured activation energies of H₂'s reaction with dangling bonds and of the H's loss, with zero-point terms, HSE06 was 0.35 eV off on average (16% of their size). That missed our marks, but beat predicting no change between like cases. The others' mean misses were: HISS 0.36 eV (17%), r²SCAN 0.39 eV (18%). At the Si and Ge of a channel, its barriers counted from H₂ in the gas were on average 0.33 eV too low (21%), and its energies to free an H atom 0.48 eV too high (18%). Some of the measured barriers count from H₂ dissolved in the oxide, which could move that first error by 0.1 eV (6%) either way. Those are all in Si, SiGe, SiC or SiO₂, and no other material's, passivant's or step's energy was checked. r²SCAN's anharmonic X–H stretches were on average 2.6% from 12 measured ones, some of them on free surfaces. That failed our check, as it did no better between like cases than predicting no change. Against 10 measured levels of dangling bonds at Si and SiC under SiO₂, HSE06 was 0.58 eV off on average (28% of the gap). That failed our check, as it did no better between like cases than predicting no change. On Si its +1/0 levels were on average 0.31 eV too low (28%), and its 0/−1 levels 0.13 eV too high (12%). On SiC those of a C adatom over a second-layer C, which may not be the measured centre, were 2.01 eV too high (62%). On the hollow site, which was tried afterwards, its +1/0 level was 0.43 eV too low (13%), and its 0/−1 level 0.92 eV too high (28%). Against 46 measured levels of main-group defects in bulk crystals, placed in the middle of such stacks' channels, HSE06 gave a value for 43, and was 0.13 eV off on average (7% of the gap). That missed our marks, but beat predicting no change between like cases. Against 24 measured levels of transition metals placed likewise, HSE06 was 0.18 eV off on average (13% of the gap). That passed our check. Against 9 measured levels in insulators, which are less surely assigned, HSE06 gave a value for 7, and was 0.54 eV off on average (8% of the insulator's calculated gap), mostly too low. That missed our marks, but beat predicting no change between like cases. Against 36 measured valence offsets at insulators, HSE06 was 0.73 eV off on average (36% of their size), mostly too low. That missed our marks, but beat predicting no change between like cases. HSE06's isotropic hyperfine couplings were a median of 22% from 9 measured ones. That missed our marks, but beat predicting no change between like cases. For Si₃N₄ on the polar faces of GaN, the HSE06 barrier for holes from amorphous Si₃N₄ into GaN, at its (0001) face, is 0.10 eV (23%) over the median of 4 laboratories' measurements, which span 1.6 eV. For Si₃N₄ on the polar faces of GaN, the HSE06 barrier for holes from GaN into amorphous Si₃N₄, at its (000-1) face, is 0.51 eV (11% of the latter layer's calculated gap) under the median of 2 laboratories' measurements. At the nitride's K centre (a dangling bond on Si with three N behind it), HSE06 had the neutral's spin on that Si, as measured, at 6 of 6 sites, and the measured negative U at 2 of 6 sites (with no value at 1). The mean of its two levels was 1.22 eV too low (27% of the gap). This is no independent check. "}, {"for": ["25%: a dangling bond on N, backed by two Al and one Ga, with Al₀.₂₅Ga₀.₇₅N"], "about": "Plane-wave PAW DFT, with waves that fade out about a cutoff of 510 eV and end at 561, the one k-point (¼, ¼, ¼) and 0.01 eV of Gaussian smearing. The meta-GGA r²SCAN and the screened hybrid HSE06 each relaxed all the atoms, at a fixed lattice. The learned potential PET-MAD proposed the forms. Each defect is in its lowest held charge, and a group such as OH is whole unless a note says otherwise. A layer's band edges are calculated apart, in the same functional on a k-mesh, and lined up by the potential at its inner atoms. They are the bulk material's, and lack a thin layer's confinement, though a monolayer's are those of the lone sheet. A crystal's have r²SCAN's shift from spin–orbit coupling, which nothing else has, and a glass's lie in the tails of its bands. Against 10 measured activation energies of H₂'s reaction with dangling bonds and of the H's loss, with zero-point terms, HSE06 was 0.35 eV off on average (16% of their size). That missed our marks, but beat predicting no change between like cases. The others' mean misses were: HISS 0.36 eV (17%), r²SCAN 0.39 eV (18%). At the Si and Ge of a channel, its barriers counted from H₂ in the gas were on average 0.33 eV too low (21%), and its energies to free an H atom 0.48 eV too high (18%). Some of the measured barriers count from H₂ dissolved in the oxide, which could move that first error by 0.1 eV (6%) either way. Those are all in Si, SiGe, SiC or SiO₂, and no other material's, passivant's or step's energy was checked. r²SCAN's anharmonic X–H stretches were on average 2.6% from 12 measured ones, some of them on free surfaces. That failed our check, as it did no better between like cases than predicting no change. Against 10 measured levels of dangling bonds at Si and SiC under SiO₂, HSE06 was 0.58 eV off on average (28% of the gap). That failed our check, as it did no better between like cases than predicting no change. On Si its +1/0 levels were on average 0.31 eV too low (28%), and its 0/−1 levels 0.13 eV too high (12%). On SiC those of a C adatom over a second-layer C, which may not be the measured centre, were 2.01 eV too high (62%). On the hollow site, which was tried afterwards, its +1/0 level was 0.43 eV too low (13%), and its 0/−1 level 0.92 eV too high (28%). Against 46 measured levels of main-group defects in bulk crystals, placed in the middle of such stacks' channels, HSE06 gave a value for 43, and was 0.13 eV off on average (7% of the gap). That missed our marks, but beat predicting no change between like cases. Against 24 measured levels of transition metals placed likewise, HSE06 was 0.18 eV off on average (13% of the gap). That passed our check. Against 9 measured levels in insulators, which are less surely assigned, HSE06 gave a value for 7, and was 0.54 eV off on average (8% of the insulator's calculated gap), mostly too low. That missed our marks, but beat predicting no change between like cases. Against 36 measured valence offsets at insulators, HSE06 was 0.73 eV off on average (36% of their size), mostly too low. That missed our marks, but beat predicting no change between like cases. HSE06's isotropic hyperfine couplings were a median of 22% from 9 measured ones. That missed our marks, but beat predicting no change between like cases. For Si₃N₄ on the polar faces of Al₀.₂₅Ga₀.₇₅N, the HSE06 barrier for holes from Al₀.₂₅Ga₀.₇₅N into amorphous Si₃N₄, at its (0001) face, is 0.83 eV (19% of the latter layer's calculated gap) under one laboratory's measurement. For Si₃N₄ on the polar faces of Al₀.₂₅Ga₀.₇₅N, the HSE06 barrier for electrons from Al₀.₂₅Ga₀.₇₅N into amorphous Si₃N₄, at its (0001) face, is 0.70 eV (94%) over one laboratory's measurement. At the nitride's K centre (a dangling bond on Si with three N behind it), HSE06 had the neutral's spin on that Si, as measured, at 6 of 6 sites, and the measured negative U at 2 of 6 sites (with no value at 1). The mean of its two levels was 1.22 eV too low (27% of the gap). This is no independent check. "}], "members": [{"member": "0%: a dangling bond on N, backed by three Ga, with GaN", "note": "The stack was built round an H atom at this site, so a larger passivant may have less room than one that was there as the insulator grew. In HSE06's charge −1 the passivant has left the defect's own atoms, and bonds to Si216. In HSE06's charge −2 the passivant has left the defect's own atoms, and bonds to Si216. With the passivant: In HSE06's charge −1 and −2 every held start rebonded, so that the defect left the site at which it was made, or spread into the glass. A level to a charge that stayed includes that rearrangement, which needn't be undone when the carrier returns. With the passivant: In r²SCAN charge 0 lies 0.47 eV lower, by its relaxation alone, once the defect has moved to a site nearby, which isn't counted here.", "HSE06": 1.58, "HISS": 2.03, "TASK": 1.09, "r²SCAN": 1.09}, {"member": "25%: a dangling bond on N, backed by two Al and one Ga, with Al₀.₂₅Ga₀.₇₅N", "note": "The stack was built round an H atom at this site, so a larger passivant may have less room than one that was there as the insulator grew. In HSE06's charge −1 the passivant has left the defect's own atoms, and bonds to Al22. In HSE06's charge −2 the passivant has left the defect's own atoms, and bonds to Al22 and Si216. With the passivant: In HSE06's charge −1 and −2 every held start rebonded, so that the defect left the site at which it was made, or spread into the glass. A level to a charge that stayed includes that rearrangement, which needn't be undone when the carrier returns. With the passivant: In r²SCAN charge 0 lies 0.54 eV lower, by its relaxation alone, once the defect has moved to a site nearby, which isn't counted here.", "HSE06": 2.04, "HISS": 2.51, "TASK": 1.58, "r²SCAN": 1.56}], "agreement": {"margin": 0.05, "HISS against HSE06": {"on_each_member's_sign": {"agree": 2, "disagree": 0}, "on_each_pair's_order": {"agree": 1, "disagree": 0}, "mean_difference": 0.46, "mean_absolute_difference_as_percent_of_the_mean_size": 25.4, "mean_absolute_difference_in_changes_between_members_as_percent_of_their_mean_size": 4.3}, "TASK against HSE06": {"on_each_member's_sign": {"agree": 2, "disagree": 0}, "on_each_pair's_order": {"agree": 1, "disagree": 0}, "mean_difference": -0.475, "mean_absolute_difference_as_percent_of_the_mean_size": 26.2, "mean_absolute_difference_in_changes_between_members_as_percent_of_their_mean_size": 6.5}, "r²SCAN against HSE06": {"on_each_member's_sign": {"agree": 2, "disagree": 0}, "on_each_pair's_order": {"agree": 1, "disagree": 0}, "mean_difference": -0.485, "mean_absolute_difference_as_percent_of_the_mean_size": 26.8, "mean_absolute_difference_in_changes_between_members_as_percent_of_their_mean_size": 2.2}}}]}